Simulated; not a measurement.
{"formula": "CsRbVSe3", "space_group": "C2/m", "property": "relaxed structure and formation energy", "method": {"name": "r²SCAN+rVV10", "program": "dft"}, "notes": ["A learned potential took the relaxation's first steps, and DFT finished it. No distortion of lower symmetry was looked for, except any that an order of spins or orbitals brings, so the crystal may be unstable against one.", "The hull is built from a list of measured and predicted phases of these elements, in the same method. Most of those were relaxed by a learned potential and then loosely by DFT, which in a few left the potential's cell as it was.", "In our tests the cohesive energies of 22 transition metals missed by 0.4 eV per atom on average, and a compound carries its elements' errors in proportion.", "A label such as Se1 counts that element's sites, in the structure's order.", "The formation energy is relative to bcc Cs, bcc Rb, bcc V and trigonal Se.", "Our list of phases has no other structure of this formula, so none was compared.", "Its gap is called direct or indirect in the zone of the magnetic cell, which is twice as large as the crystal's primitive cell and folds its bands.", "Without a U, the gap in r²SCAN+rVV10 of a compound with moments on an open d shell can be several times too narrow.", "r²SCAN+rVV10 can choose the wrong magnetic order, or give one to a crystal that really has none."], "values": {"formation_energy_eV_per_atom": -1.265, "energy_above_hull_meV_per_atom": 9, "cohesive_energy_eV_per_atom": 3.71, "band_gap_eV": 0.84, "gap_is_direct": false, "least_direct_gap_eV": 0.85, "density_g_per_cm3": 4.04, "volume_Å3_per_atom": 34.65, "magnetic_order": "antiferromagnetic", "kind_of_order_is_decided_in_this_method": true, "net_moment_μB_per_formula_unit": 0.0, "dimensions_of_bonding": 3, "is_polar": false, "nearest_neighbours_Å": {"V–Se": 2.27, "Rb–Se": 3.42, "Cs–Se": 3.58}, "neighbours": {"Cs": "7 Se at 3.58 to 3.80 Å", "Rb": "7 Se at 3.42 to 3.66 Å", "V": "4 Se (1 at 2.27, 1 at 2.28 and 2 at 2.37 Å) and 1 V at 2.97 Å [VSe₄ tetrahedron, angles 103 to 112°]", "Se1": "2 V at 2.37 Å (77° apart), 2 Rb at 3.55 Å and 2 Cs at 3.80 Å", "Se2": "1 V at 2.27 Å, 3 Rb (1 at 3.44 and 2 at 3.66 Å) and 2 Cs at 3.58 and 3.71 Å", "Se3": "1 V at 2.28 Å, 2 Rb at 3.42 Å and 3 Cs (1 at 3.62 and 2 at 3.69 Å)"}, "lowest_mixture_of_other_formulas": [{"formula": "Cs3VSe4", "space_group": "Pnma", "share_of_atoms": 0.444, "formation_energy_eV_per_atom": -1.328, "structure_is_from": "Alexandria"}, {"formula": "Rb3VSe4", "space_group": "Pnma", "share_of_atoms": 0.444, "formation_energy_eV_per_atom": -1.274, "structure_is_from": "Alexandria"}, {"formula": "VSe", "space_group": "P6_3/mmc", "share_of_atoms": 0.111, "formation_energy_eV_per_atom": -1.064, "structure_is_from": "the Materials Project"}], "energy_above_that_mixture_meV_per_atom": 9}, "structure": {"cell": {"a": 13.909, "b": 7.296, "c": 10.139, "beta": 126.08}, "sites": [["Cs", "4i", 0.2065, 0, 0.8219], ["Rb", "4i", 0.4159, 0, 0.6446], ["V", "4i", 0.1096, 0, 0.1704], ["Se", "4g", 0, 0.2538, 0], ["Se", "4i", 0.1099, 0, 0.3943], ["Se", "4i", 0.2975, 0, 0.2379]], "relaxed_in": "r²SCAN+rVV10", "before_relaxation": {"source": "a calculated one from the Open Quantum Materials Database", "space_group": "C2/m", "cell": {"a": 14.346, "b": 7.413, "c": 10.392, "beta": 127.31}, "sites": [["Cs", "4i", 0.1986, 0, 0.8163], ["Rb", "4i", 0.416, 0, 0.6411], ["V", "4i", 0.1065, 0, 0.1629], ["Se", "4g", 0, 0.2542, 0], ["Se", "4i", 0.1131, 0, 0.3881], ["Se", "4i", 0.2915, 0, 0.2305]]}}, "notes_on_the_results": {"notes": ["Through its 4 Se, V shares an edge with 1 V. That count leaves out Cs and Rb.", "The relaxed crystal is itself among the listed phases, one from OQMD."], "on_the_method": {"known_error": "On compounds with a large volume per atom in our tests, it missed measured formation enthalpies by 0.06 eV per atom and volumes by 1.7% on average. Its competing phases and elements may have used any of our builds. Put on one zero, their energies agreed within 0.13 meV per atom in nine of ten, but about one magnetic run in fifty ended in another state."}}, "run_times": {"relaxation_and_ground_state": ["The learned potential PET-OMat, first guess at the structure, which DFT may not use (12 atoms): 9 s on 4 vCPUs (Intel Xeon).", "r²SCAN+rVV10 single point (12 atoms, 24 k-points, spin-polarised): 28 s on 4 vCPUs (Intel Xeon).", "r²SCAN+rVV10 single point, 16 runs: from 6 s (12 atoms, 96 k-points, light settings) to 47 s (24 atoms, 54 k-points, spin-polarised, light settings) on 16 vCPUs, summing to 5.7 min.", "r²SCAN+rVV10 relaxation, 3 runs: from 20 s (12 atoms, 45 k-points, spin-polarised, 7 steps) to 66 s (24 atoms, 24 k-points, spin-polarised, 6 steps) on 16 vCPUs, summing to 1.8 min.", "r²SCAN+rVV10 single point with band energies, 2 runs (24 atoms, 64 k-points, spin-polarised): 1.7 min (bands at 104 k-points) and 1.9 min (bands at 29 k-points) on 16 vCPUs.", "Together these used 3.0 vCPU-hours."]}}